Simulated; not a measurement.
{"formula": "Ti2Si2O7", "space_group": "C2/m", "property": "surface energy and band edges", "of": {"face": "(1 1 0)", "termination": "2 O, with Ti at 0.43 Å beneath it as cut"}, "method": {"name": "r²SCAN+U (U = 1.4 eV on Ti) on a slab, with HSE06 for the band edges that are marked so", "program": "dft", "known_error": "Magnets with a gap are untested, and on ten faces of other crystals ionisation energies were on average 0.8 eV too low in r²SCAN and 0.4 eV off in HSE06, and up to 1.7 and 1.1 too low. No slab in those tests had a U."}, "notes": ["The slab was started in the crystal's magnetic order, and no other was tried at the face.", "The moments are sizes, for each element's outermost atoms, however deep those lie. Each is within a sphere whose radius is about 0.4 of its atom's shortest bond, so a change in that bond at the face changes the value by that alone.", "The cut breaks 16.5 Ti–O (2.06 to 2.10 Å) bonds per nm², for the two new faces together.", "The slab is bare and stoichiometric. A learned potential (PET-OMat) chose its cut and starting positions, from which r²SCAN+U relaxed it, with its middle held. A reconstruction may have been missed.", "The remaining notes are on the crystal's structure and ground state.", "r²SCAN+U can choose the wrong magnetic order, or give one to a crystal that really has none.", "A U can give moments to a compound with one d electron that really has none, as it does the metal SrVO₃, and VO₂, whose ions really pair."], "caution": "Some of these results are doubtful; see the notes after them.", "structure": {"cell": {"a": 6.401, "b": 8.435, "c": 4.606, "beta": 101.97}, "sites": [["Ti", "4g", 0, 0.3106, 0], ["Si", "4i", 0.2282, 0, 0.4067], ["O", "2c", 0, 0, 0.5], ["O", "4i", 0.3957, 0, 0.7249], ["O", "8j", 0.2397, 0.1589, 0.2075]], "relaxed_in": "r²SCAN+U (U = 1.4 eV on Ti)", "starting_structure": "a calculated one from the Open Quantum Materials Database", "slab": {"atoms": 44, "thickness_A": 20.1, "surface_cell": {"a": 4.61, "b": 5.29, "gamma": 82.8}}}, "values": {"surface_energy_J_per_m2": 0.85, "ionisation_energy_eV": 5.12, "electron_affinity_eV": 3.07, "ionisation_energy_hse06_eV": 5.69, "electron_affinity_hse06_eV": 2.54, "gap_at_face_eV": 2.05, "tensile_surface_stress_averaged_over_directions_N_per_m": 2.5, "outer_atoms_move_out_from_slab_middle_A": {"O": {"least": -0.19, "greatest": 0.05}}, "moment_within_spheres_of_topmost_atoms_μB": {"Ti": 0.69}, "their_moment_within_spheres_in_the_crystal_μB": {"Ti": 0.73}}, "ground_state": {"method": "r²SCAN+U", "program": "dft", "energy_above_hull_meV_per_atom": 3, "magnetic_order": "antiferromagnetic"}, "notes_on_the_results": {"notes": ["Those differ slightly, which adds to the error of any difference between the runs, and can by itself fail a check.", "In HSE06 the crystal and the slab may have their open shells in different states, so its band edges are less sure.", "In the slab's middle, the orbitals that have a U started from the crystal's own filling. Near its faces they went on from a thinner slab's, which had started from that too. The free atoms were slightly shaken. Some or all of the outer Ti ions ended in another filling than the crystal's. The outer ions' other fillings weren't searched, and one may lie lower."]}, "run_times": {"this_property": ["The learned potential PET-OMat, first guess at the structure, which DFT may not use (11 atoms): 10 s on 4 vCPUs (Intel Xeon).", "The learned potential PET-OMat, screening and relaxations of candidate slabs, 3 runs (at most 96 atoms): from 81 s (1 face) to 8.9 min (14 faces) on 16 vCPUs (AMD EPYC), summing to 12 min.", "r²SCAN+U relaxation in a fixed cell, 2 runs (33 atoms, 16 k-points, spin-polarised, cell with vacuum): 9.2 min (8 steps) and 20 min (20 steps) on 16 vCPUs (AMD EPYC).", "r²SCAN+U single point, 3 runs (11 atoms, spin-polarised): from 17 s (96 k-points) to 26 s (120 k-points) on 4 vCPUs (AMD EPYC), summing to 61 s.", "r²SCAN+U single point, 11 runs (spin-polarised): from 11 s (11 atoms, 288 k-points) to 1.7 min (66 atoms, 20 k-points, cell with vacuum) on 16 vCPUs (AMD EPYC), summing to 7.0 min.", "r²SCAN+U relaxation in a fixed cell, 9 runs (spin-polarised): from 17 s (11 atoms, 100 k-points, 6 steps) to 4.2 min (66 atoms, 6 k-points, cell with vacuum, 18 steps) on 16 vCPUs (AMD EPYC), summing to 13 min.", "r²SCAN+U single point with band energies, 2 runs (bands at 38 k-points, spin-polarised, cell with vacuum): 93 s (44 atoms, 20 k-points) and 2.9 min (55 atoms, 36 k-points) on 16 vCPUs (AMD EPYC).", "r²SCAN+U single point with band energies (11 atoms, 75 k-points, bands at 1 k-point, spin-polarised): 15 s on 4 vCPUs (AMD EPYC).", "HSE06 single point with band energies (11 atoms, 75 k-points, bands at 3 k-points, spin-polarised): 36 s on 16 vCPUs (AMD EPYC).", "HSE06 single point, 2 runs (33 atoms, spin-polarised, cell with vacuum): 24 min (9 k-points) and 30 min (16 k-points) on 16 vCPUs (AMD EPYC).", "r²SCAN+U single point (55 atoms, 16 k-points, spin-polarised, cell with vacuum): 20 min on 16 vCPUs (AMD EPYC).", "Together these used 38 vCPU-hours.", "These runs were for 4 cuts of its faces together."]}}